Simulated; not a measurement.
{"material": "NiSb on Ge(001)", "family": "metallic compounds on silicon and germanium", "design": {"semiconductor": "Ge", "face": "(001)", "contact": "NiSb"}, "name": "NiSb on Ge(001)", "semiconductor": "Ge", "semiconductor_face": "(001)", "contact": "NiSb", "contact_structure": "NiAs type", "contact_space_group": "P6_3/mmc", "spin": "none, so any magnetic order is left out", "terminating_element": null, "segregated_element": null, "method": "Periodic cells of alternating semiconductor and contact, each with two interfaces and its own orientation of the contact, which takes the strain. The learned potential PET-MAD chose each cell's endings and arrangement. Our DFT code then relaxed all but the semiconductor's middle in r²SCAN (PAW, 480 eV). A barrier joins r²SCAN's Fermi level to the bulk's HSE06 band edges through the electrostatic potential in that middle, with spin–orbit coupling in the valence edge. It and the interface energy are means of the cell's two interfaces. The interface energy is against the bulk semiconductor and the strained contact, whose strain energy is the learned potential's, at the chemical potentials given, which are in the middle of any range that is left free, and against the pure element for any added atoms. That with no reservoir has each cell at the potentials that favour it least, of those that the two crystals allow. A relaxation has settled once its forces are under 0.12 eV/Å and the next step promises under 0.03 eV, or once they are under 0.35 eV/Å and two steps have gained under 0.03 eV.", "check_against_measurements": {"summary": "This method failed its comparison with measurements on such contacts. Against published barriers of 12 compound contacts on Si and Ge, half of them sputtered nitrides and most with one reading, it was 0.30 eV off (root mean square). The difference between two contacts was 0.36 eV off, which is worse than the 0.26 eV of predicting none, and had the right sign in only 7 of 18 pairs that differ by 0.2 eV or more. Three of the nitrides, including the worst miss, had an amorphous layer at the interface, which the calculation lacks, but it fails without them too. SiGe and interface energies are unchecked. So these values are this method's, and aren't known to be a real contact's.", "properties": {}}, "known_limit": "In the comparison with measurements, six of the seven contacts on Ge whose electron barriers were calculated under 0.35 eV measure 0.49 to 0.60 eV. So a low calculated electron barrier on Ge, or a high one for holes, is probably not a real contact's.", "notes": ["with one cell, the barrier is that of the arrangement found, and another search could give a different one", "every interface is clean and at 0 K; the search lets the outer 3 to 4 Å of each crystal mix, which for a reactive metal can take up most or all of the contact, as that may be only 11 Å thick", "the search is short and can miss the lowest arrangement, and the barriers have no image lowering or band bending", "the k-mesh is shifted to leave out the zone's centre, so states at a band's very edge aren't sampled; a negative barrier means that the Fermi level lies in the band, and its size is rough", "VASP supplied the band edges' small steps from the k-mesh to the true extrema, and the spin–orbit shift"], "caution": "Some of these results are doubtful; see the notes after them.", "electron_barrier_eV": 0.64, "hole_barrier_eV": 0.01, "hse06_band_gap_eV": 0.65, "interface_energy_J_per_m2": 0.68, "interface_energy_with_no_reservoir_J_per_m2": 0.68, "values_are": "means over the cells", "cells_without_a_result": 0, "barrier_standard_error_eV": 0.14, "barrier_standard_error_is": "from the 0.14 eV by which such a contact's cells usually scatter", "chemical_potentials_against_the_elements_eV": {"Ge": 0.0, "Ni": -0.25, "Sb": -0.25}, "cells": [{"contact_face": "(10-11)", "contact_strains_percent": [2.1, -2.1], "area_angstrom2": 96.6, "formula": "Ge103Ni39Sb39", "electron_barrier_eV": 0.64, "hole_barrier_eV": 0.01, "interface_energy_J_per_m2": 0.68, "rough_electron_barriers_at_the_semiconductors_upper_and_lower_faces_from_the_field_in_its_middle_eV": [0.54, 0.74], "k_mesh": [4, 2, 1], "largest_force_eV_per_angstrom": 0.046, "relaxation_settled": true, "thickest_mixed_layer_angstrom": 0.0, "contact_atoms": 78, "contact_atoms_over_3.6_angstrom_from_the_semiconductors": 54, "structure_from_the_learned_potential": {"lattice_angstrom": [[8.027, 0.0, 0.0], [0.0, 12.04, 0.0], [-2.014, -2.554, 38.952]], "species": ["Sb", "Sb", "Sb", "Sb", "Ni", "Ni", "Ni", "Ni", "Sb", "Sb", "Sb", "Sb", "Ni", "Ni", "Ni", "Ni", "Sb", "Sb", "Sb", "Ni", "Ni", "Ni", "Ni", "Sb", "Sb", "Sb", "Sb", "Ge", "Ge", "Ge", "Ge", "Ge", "Ge", "Ge", "Ge", "Ge", "Ge", "Ge", "Ge", "Ge", "Ge", "Ge", "Ge", "Ge", "Ge", "Ge", "Ge", "Ge", "Ge", "Ge", "Ge", "Ge", "Ge", "Ge", "Ge", "Ge", "Ge", "Ge", "Ge", "Ge", "Ge", "Ge", "Ge", "Ge", "Ge", "Ge", "Ge", "Ge", "Ge", "Ge", "Ge", "Ge", "Ge", "Ge", "Ge", "Ge", "Ge", "Ge", "Ge", "Ge", "Ge", "Ge", "Ge", "Ge", "Ge", "Ge", "Ge", "Ge", "Ge", "Ge", "Ge", "Ge", "Ge", "Ge", "Ge", "Ge", "Ge", "Ge", "Ge", "Ge", "Ge", "Ge", "Ge", "Ge", "Ge", "Ge", "Ge", "Ge", "Ge", "Ge", "Ge", "Ge", "Ge", "Ge", "Ge", "Ge", "Ge", "Ge", "Ge", "Ge", "Ge", "Ge", "Ge", "Ge", "Ge", "Ge", "Ge", "Ge", "Ge", "Ge", "Ni", "Ni", "Ni", "Sb", "Sb", "Sb", "Sb", "Ni", "Ni", "Ni", "Sb", "Ni", "Sb", "Sb", "Sb", "Ni", "Ni", "Ni", "Ni", "Sb", "Sb", "Sb", "Sb", "Ni", "Ni", "Ni", "Ni", "Sb", "Sb", "Sb", "Sb", "Ni", "Ni", "Ni", "Ni", "Sb", "Sb", "Sb", "Sb", "Ni", "Ni", "Ni", "Ni", "Sb", "Sb", "Sb", "Sb", "Ni", "Ni", "Ni", "Ni"], "cartesian_positions_angstrom": [[4.016, 2.421, -16.613], [6.036, 8.453, -16.629], [2.001, 8.453, -16.63], [8.03, 2.416, -16.593], [4.018, 10.099, -16.472], [8.031, 10.075, -16.515], [6.008, 4.066, -16.464], [2.025, 4.065, -16.465], [8.029, 5.657, -16.2], [6.06, 11.709, -16.163], [1.973, 11.708, -16.161], [4.016, 5.734, -16.17], [8.032, 7.961, -15.15], [4.019, 8.066, -15.011], [1.993, 2.03, -14.909], [6.045, 2.031, -14.909], [4.02, 10.349, -13.897], [2.03, 4.392, -13.894], [6.01, 4.392, -13.893], [5.963, 11.883, -13.625], [2.078, 11.882, -13.623], [8.035, 5.965, -13.604], [4.021, 6.035, -13.564], [6.12, 7.705, -13.436], [1.921, 7.706, -13.435], [4.02, 1.5, -13.38], [8.034, 1.226, -13.336], [1.344, 10.156, -12.234], [6.693, 10.155, -12.236], [8.034, 5.321, -11.351], [4.02, 5.347, -11.332], [8.034, 2.746, -11.144], [4.02, 2.812, -11.09], [2.678, 10.027, -10.066], [5.363, 10.026, -10.064], [2.013, 5.889, -9.955], [6.025, 5.888, -9.955], [6.028, 2.119, -9.853], [2.013, 2.119, -9.853], [2.072, 8.023, -8.675], [5.964, 8.021, -8.673], [5.958, 12.005, -8.632], [2.079, 12.004, -8.633], [6.033, 4.042, -8.353], [2.006, 4.043, -8.353], [8.031, 8.065, -7.251], [8.031, 11.993, -7.229], [4.017, 7.982, -7.14], [4.018, 0.038, -7.104], [4.019, 4.029, -6.99], [8.032, 4.028, -6.977], [4.014, 2.006, -5.645], [4.014, 6.042, -5.643], [4.014, 10.024, -5.712], [0.001, 1.95, -5.695], [0.001, 6.094, -5.69], [0.001, 10.024, -5.729], [6.02, 10.033, -4.257], [6.02, 2.007, -4.257], [6.02, 6.02, -4.257], [2.007, 10.033, -4.257], [2.007, 2.007, -4.257], [2.007, 6.02, -4.257], [6.02, 12.04, -2.838], [6.02, 4.013, -2.838], [6.02, 8.027, -2.838], [2.007, 12.04, -2.838], [2.007, 4.013, -2.838], [2.007, 8.027, -2.838], [0.0, 8.027, -1.419], [0.0, 0.0, -1.419], [0.0, 4.013, -1.419], [4.013, 8.027, -1.419], [4.013, 0.0, -1.419], [4.013, 4.013, -1.419], [0.0, 10.033, 0.0], [0.0, 2.007, 0.0], [0.0, 6.02, 0.0], [4.013, 10.033, 0.0], [4.013, 2.007, 0.0], [4.013, 6.02, 0.0], [2.007, 6.02, 1.419], [2.007, 10.033, 1.419], [2.007, 2.007, 1.419], [6.02, 6.02, 1.419], [6.02, 10.033, 1.419], [6.02, 2.007, 1.419], [2.007, 8.027, 2.838], [2.007, 12.04, 2.838], [2.007, 4.013, 2.838], [6.02, 8.027, 2.838], [6.02, 12.04, 2.838], [6.02, 4.013, 2.838], [4.013, 4.013, 4.257], [4.013, 8.027, 4.257], [4.013, 0.0, 4.257], [8.027, 4.013, 4.257], [8.027, 8.027, 4.257], [8.027, 0.0, 4.257], [4.005, 6.009, 5.685], [3.986, 10.038, 5.688], [3.999, 2.011, 5.682], [8.029, 6.009, 5.685], [8.047, 10.039, 5.688], [8.034, 2.011, 5.682], [6.015, 10.062, 7.055], [6.015, 2.004, 7.071], [6.016, 5.981, 7.089], [2.002, 2.025, 7.14], [2.002, 5.981, 7.14], [2.002, 10.046, 7.184], [6.014, 8.039, 8.414], [6.013, 0.015, 8.486], [6.011, 3.973, 8.541], [2.0, 7.976, 8.576], [1.999, 0.058, 8.622], [1.998, 3.998, 8.64], [4.071, 8.023, 9.911], [7.955, 8.022, 9.912], [4.065, 0.074, 9.981], [7.959, 0.073, 9.982], [7.985, 3.911, 10.044], [4.034, 3.91, 10.045], [4.758, 6.019, 11.196], [7.265, 6.019, 11.196], [4.283, 10.047, 11.296], [7.739, 10.046, 11.296], [4.703, 1.945, 11.533], [7.316, 1.944, 11.534], [1.997, 9.896, 12.366], [4.038, 4.117, 12.507], [7.988, 4.115, 12.506], [6.012, 10.017, 12.827], [1.998, 0.288, 13.758], [0.009, 6.399, 13.798], [3.987, 6.4, 13.8], [6.01, 0.29, 13.815], [7.998, 1.931, 13.846], [4.025, 1.932, 13.848], [1.999, 8.152, 14.039], [1.998, 3.648, 14.028], [6.012, 7.944, 14.229], [6.012, 3.661, 14.162], [4.096, 9.582, 14.421], [7.929, 9.583, 14.423], [1.998, 5.942, 15.396], [3.963, 11.931, 15.443], [0.031, 11.933, 15.443], [6.012, 5.887, 15.466], [1.999, 8.194, 16.688], [6.013, 8.183, 16.755], [3.995, 2.198, 16.54], [8.03, 2.198, 16.541], [4.021, 9.874, 16.968], [8.008, 9.874, 16.969], [6.014, 3.811, 16.808], [2.0, 3.825, 16.734], [2.0, 11.513, 17.088], [6.012, 11.535, 17.07], [3.992, 5.47, 17.065], [8.033, 5.47, 17.066], [6.014, 1.759, 18.244], [2.001, 1.766, 18.236], [8.039, 7.761, 18.318], [3.988, 7.761, 18.318], [4.0, 10.072, 19.531], [8.03, 10.072, 19.531], [6.015, 4.034, 19.444], [2.002, 4.037, 19.425], [6.015, 11.73, 19.712], [2.002, 11.726, 19.705], [8.024, 5.665, 19.676], [4.008, 5.665, 19.675], [4.004, 1.333, 19.887], [8.025, 1.333, 19.886], [6.014, 7.329, 19.904], [2.001, 7.336, 19.92], [8.023, 3.616, 21.103], [4.008, 3.616, 21.104], [2.001, 9.644, 21.159], [6.015, 9.637, 21.115]]}, "structure_relaxed_in_r2scan": {"lattice_angstrom": [[8.027, 0.0, 0.0], [0.0, 12.04, 0.0], [-2.017, -2.624, 38.931]], "species": ["Sb", "Sb", "Sb", "Sb", "Ni", "Ni", "Ni", "Ni", "Sb", "Sb", "Sb", "Sb", "Ni", "Ni", "Ni", "Ni", "Sb", "Sb", "Sb", "Ni", "Ni", "Ni", "Ni", "Sb", "Sb", "Sb", "Sb", "Ge", "Ge", "Ge", "Ge", "Ge", "Ge", "Ge", "Ge", "Ge", "Ge", "Ge", "Ge", "Ge", "Ge", "Ge", "Ge", "Ge", "Ge", "Ge", "Ge", "Ge", "Ge", "Ge", "Ge", "Ge", "Ge", "Ge", "Ge", "Ge", "Ge", "Ge", "Ge", "Ge", "Ge", "Ge", "Ge", "Ge", "Ge", "Ge", "Ge", "Ge", "Ge", "Ge", "Ge", "Ge", "Ge", "Ge", "Ge", "Ge", "Ge", "Ge", "Ge", "Ge", "Ge", "Ge", "Ge", "Ge", "Ge", "Ge", "Ge", "Ge", "Ge", "Ge", "Ge", "Ge", "Ge", "Ge", "Ge", "Ge", "Ge", "Ge", "Ge", "Ge", "Ge", "Ge", "Ge", "Ge", "Ge", "Ge", "Ge", "Ge", "Ge", "Ge", "Ge", "Ge", "Ge", "Ge", "Ge", "Ge", "Ge", "Ge", "Ge", "Ge", "Ge", "Ge", "Ge", "Ge", "Ge", "Ge", "Ge", "Ge", "Ge", "Ge", "Ni", "Ni", "Ni", "Sb", "Sb", "Sb", "Sb", "Ni", "Ni", "Ni", "Sb", "Ni", "Sb", "Sb", "Sb", "Ni", "Ni", "Ni", "Ni", "Sb", "Sb", "Sb", "Sb", "Ni", "Ni", "Ni", "Ni", "Sb", "Sb", "Sb", "Sb", "Ni", "Ni", "Ni", "Ni", "Sb", "Sb", "Sb", "Sb", "Ni", "Ni", "Ni", "Ni", "Sb", "Sb", "Sb", "Sb", "Ni", "Ni", "Ni", "Ni"], "cartesian_positions_angstrom": [[4.02, 2.434, -16.584], [6.03, 8.483, -16.6], [2.009, 8.483, -16.6], [8.032, 2.426, -16.582], [4.019, 10.121, -16.442], [8.033, 10.09, -16.495], [6.012, 4.068, -16.482], [2.026, 4.068, -16.482], [8.033, 5.66, -16.204], [6.053, 11.721, -16.159], [1.986, 11.721, -16.159], [4.02, 5.731, -16.17], [8.033, 7.959, -15.139], [4.019, 8.052, -15.013], [2.018, 2.031, -14.922], [6.02, 2.031, -14.922], [4.019, 10.325, -13.826], [2.024, 4.364, -13.876], [6.014, 4.364, -13.876], [5.979, 11.89, -13.648], [2.058, 11.89, -13.649], [8.032, 5.966, -13.623], [4.019, 6.023, -13.576], [6.104, 7.663, -13.398], [1.934, 7.663, -13.398], [4.019, 1.474, -13.367], [8.032, 1.258, -13.339], [1.354, 10.172, -12.219], [6.683, 10.172, -12.218], [8.031, 5.312, -11.348], [4.018, 5.335, -11.33], [8.031, 2.749, -11.134], [4.018, 2.798, -11.078], [2.685, 10.021, -10.059], [5.35, 10.021, -10.059], [2.013, 5.896, -9.961], [6.023, 5.896, -9.96], [6.025, 2.094, -9.855], [2.01, 2.094, -9.855], [2.07, 8.027, -8.666], [5.962, 8.026, -8.665], [5.956, 11.995, -8.617], [2.076, 11.995, -8.618], [6.03, 4.033, -8.363], [2.002, 4.033, -8.364], [8.03, 8.064, -7.246], [8.03, 11.984, -7.219], [4.016, 7.978, -7.134], [4.016, 0.031, -7.098], [4.016, 4.027, -7.001], [8.029, 4.025, -6.986], [4.014, 2.003, -5.646], [4.014, 6.038, -5.643], [4.014, 10.02, -5.712], [0.0, 1.95, -5.7], [0.0, 6.087, -5.695], [0.0, 10.02, -5.722], [6.02, 10.033, -4.257], [6.02, 2.007, -4.257], [6.02, 6.02, -4.257], [2.007, 10.033, -4.257], [2.007, 2.007, -4.257], [2.007, 6.02, -4.257], [6.02, 12.04, -2.838], [6.02, 4.013, -2.838], [6.02, 8.027, -2.838], [2.007, 12.04, -2.838], [2.007, 4.013, -2.838], [2.007, 8.027, -2.838], [0.0, 8.027, -1.419], [0.0, 0.0, -1.419], [0.0, 4.013, -1.419], [4.013, 8.027, -1.419], [4.013, 0.0, -1.419], [4.013, 4.013, -1.419], [0.0, 10.033, 0.0], [0.0, 2.007, 0.0], [0.0, 6.02, 0.0], [4.013, 10.033, 0.0], [4.013, 2.007, 0.0], [4.013, 6.02, 0.0], [2.007, 6.02, 1.419], [2.007, 10.033, 1.419], [2.007, 2.007, 1.419], [6.02, 6.02, 1.419], [6.02, 10.033, 1.419], [6.02, 2.007, 1.419], [2.007, 8.027, 2.838], [2.007, 12.04, 2.838], [2.007, 4.013, 2.838], [6.02, 8.027, 2.838], [6.02, 12.04, 2.838], [6.02, 4.013, 2.838], [4.013, 4.013, 4.257], [4.013, 8.027, 4.257], [4.013, 0.0, 4.257], [8.027, 4.013, 4.257], [8.027, 8.027, 4.257], [8.027, 0.0, 4.257], [4.004, 6.008, 5.688], [3.985, 10.038, 5.688], [3.998, 2.014, 5.679], [8.033, 6.008, 5.688], [8.052, 10.038, 5.688], [8.039, 2.014, 5.679], [6.019, 10.06, 7.053], [6.018, 2.008, 7.064], [6.018, 5.982, 7.094], [2.005, 2.03, 7.137], [2.005, 5.995, 7.141], [2.005, 10.054, 7.185], [6.018, 8.037, 8.419], [6.018, 0.019, 8.473], [6.018, 3.969, 8.54], [2.005, 7.994, 8.578], [2.004, 0.063, 8.612], [2.005, 4.009, 8.632], [4.078, 8.037, 9.922], [7.958, 8.037, 9.922], [4.069, 0.082, 9.972], [7.966, 0.083, 9.973], [7.989, 3.935, 10.038], [4.047, 3.935, 10.037], [4.765, 6.029, 11.184], [7.27, 6.028, 11.184], [4.284, 10.072, 11.294], [7.749, 10.072, 11.293], [4.713, 1.95, 11.514], [7.321, 1.95, 11.515], [2.003, 9.9, 12.344], [4.056, 4.108, 12.504], [7.977, 4.108, 12.504], [6.017, 10.033, 12.836], [2.003, 0.334, 13.728], [0.003, 6.421, 13.789], [4.003, 6.422, 13.789], [6.016, 0.315, 13.802], [7.992, 1.936, 13.873], [4.041, 1.935, 13.871], [2.003, 8.162, 14.054], [2.003, 3.649, 13.993], [6.016, 7.962, 14.226], [6.016, 3.694, 14.137], [4.096, 9.587, 14.414], [7.936, 9.587, 14.415], [2.002, 5.942, 15.379], [3.974, 11.927, 15.428], [0.032, 11.927, 15.429], [6.016, 5.898, 15.462], [2.003, 8.199, 16.696], [6.016, 8.18, 16.751], [4.007, 2.198, 16.529], [8.026, 2.198, 16.529], [4.029, 9.878, 16.973], [8.002, 9.878, 16.974], [6.016, 3.825, 16.804], [2.003, 3.816, 16.724], [2.003, 11.519, 17.05], [6.016, 11.544, 17.043], [3.994, 5.47, 17.038], [8.039, 5.47, 17.038], [6.016, 1.764, 18.235], [2.003, 1.752, 18.221], [8.04, 7.745, 18.315], [3.992, 7.745, 18.315], [4.01, 10.051, 19.537], [8.023, 10.051, 19.538], [6.017, 4.015, 19.444], [2.003, 4.017, 19.424], [6.016, 11.703, 19.696], [2.003, 11.699, 19.69], [8.016, 5.645, 19.666], [4.018, 5.645, 19.666], [4.01, 1.305, 19.866], [8.023, 1.304, 19.866], [6.016, 7.305, 19.9], [2.003, 7.306, 19.906], [8.024, 3.59, 21.1], [4.009, 3.591, 21.1], [2.003, 9.605, 21.136], [6.016, 9.584, 21.109]]}}], "notes_on_the_results": {"notes": ["at hole barriers under 0.02 eV the Fermi level is inside r²SCAN's own valence band, whose holes may hold the barrier up"]}, "run_times": ["structure search with the learned potential PET-MAD (181 atoms): 717 s on 16 vCPUs (AMD EPYC).", "r²SCAN relaxation in our DFT code (181 atoms): 135 s on 60 vCPUs (AMD EPYC).", "r²SCAN single point in our DFT code (181 atoms): 590 s on 60 vCPUs (AMD EPYC)."]}